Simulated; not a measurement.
{"formula": "TiSnTe6", "space_group": "C2/m", "property": "effective masses", "method": {"name": "r²SCAN+rVV10 without spin–orbit coupling or phonons, as the bare bands' conductivity masses, averaged over each edge's carriers at 300 K", "program": "The DFT code and BoltzTraP2 26.3.1", "known_error": "In our tests against HSE06 with spin–orbit coupling, r²SCAN's mean masses were 8% off for the electrons of 12 semiconductors and 13% off for the holes of nine, which were mostly too light."}, "notes": ["A carrier's mass is the harmonic mean over directions.", "The distance to the next band is the least at one k-point, among the states within 0.1 eV of the edge.", "Spin–orbit coupling on its heavy atoms can change the masses markedly.", "Coordinates of k are in the reciprocal axes of the conventional cell."], "caution": "Some of these results are doubtful; see the notes after them.", "structure": {"cell": {"a": 14.401, "b": 3.962, "c": 18.115, "beta": 105.63}, "sites": [["Ti", "4i", 0.2387, 0, 0.2513], ["Sn", "4i", 0.217, 0, 0.4012], ["Te", "4i", 0.0914, 0, 0.1118], ["Te", "4i", 0.1256, 0, 0.6645], ["Te", "4i", 0.1827, 0, 0.8264], ["Te", "4i", 0.3459, 0, 0.9827], ["Te", "4i", 0.3844, 0, 0.5361], ["Te", "4i", 0.4123, 0, 0.755]], "relaxed_in": "r²SCAN+rVV10", "starting_structure": "a calculated one from the Open Quantum Materials Database"}, "values": {"electron_mass_mₑ": 0.32, "electron_masses_by_direction_mₑ": {"along b": 0.2, "at 8° from c": 0.27, "at 8° from the normal to the bc plane": 1.1}, "electron_density_of_states_mass_mₑ": 0.65, "effective_density_of_conduction_states_at_300_K_per_cm3": 1.3e+19, "conduction_bottom_at": "near k = (0.96, 0.18, −0.53)", "distance_to_the_next_conduction_band_eV": 0.15, "hole_mass_mₑ": 0.43, "hole_masses_by_direction_mₑ": {"along b": 0.26, "at 3° from c": 0.36, "at 3° from the normal to the bc plane": 2.5}, "hole_density_of_states_mass_mₑ": 1.3, "effective_density_of_valence_states_at_300_K_per_cm3": 3.9e+19, "valence_top_at": "near k = (0.41, 0, −0.49)", "distance_to_the_next_valence_band_eV": 0.07}, "ground_state": {"method": "r²SCAN+rVV10", "program": "dft", "energy_above_hull_meV_per_atom": 9, "magnetic_order": "none"}, "notes_on_the_results": {"notes": ["HSE06 puts the valence top at zone-boundary point k = (0, 0, 0.5), so the holes' masses may differ from these.", "The remaining notes are on the crystal's structure and ground state.", "In r²SCAN+rVV10, a gap as narrow as this crystal's is often half the real one, or less."]}, "run_times": {"this_property": ["r²SCAN+rVV10 single point with band energies, 7 runs (16 atoms, 54 k-points): from 8 s (bands at 2 k-points) to 65 s (bands at 267 k-points) on 16 vCPUs, summing to 4.4 min.", "BoltzTraP2, band interpolation and Boltzmann transport (16 atoms, 8 bands, 784 irreducible k-points): 25 s on 4 vCPUs (AMD EPYC).", "Together these used 72 vCPU-minutes."]}}